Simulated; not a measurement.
{"material": "Li2AuTl", "space_group": "F-43m (216)", "method": "Plane-wave PAW DFT in our DFT code, on a perfect, fully ordered crystal, which may really be disordered, or stable only at another pressure or temperature. The main method, r²SCAN, relaxed it at 0 K within its space group, and searched its primitive cell for a lower electronic or magnetic state. Its Fermi surface is in r²SCAN, PBEsol, LAK (the meta-GGA of Lebeda, Aschebrock and Kümmel), HSE06 and r²SCAN with spin–orbit coupling, all from that structure and any moments, with no further search. Spin–orbit coupling is left out unless it's named. The interpolated bands were cut into sheets at a row of energies, for a thermal mean at 295 K, and Chambers's formula was summed over the electrons' semiclassical orbits on them, without magnetic breakdown. Except in any section on phonons, the scattering isn't calculated. Every state is assumed to have either the same mean free path λ or the same relaxation time, whose size then cancels from the weak-field Hall coefficient.", "definitions": "The Hall tensor R is that of E = (R B) × J, and is negative for electrons. Its mean is a third of its trace. The Hall density is 1/|eR|, from that mean, and counts the carriers only for a single round pocket. ρλ is the resistivity times an equal path, and its mean is that of the mean conductivity. The Hall mobility is the size of the mean R over the mean resistivity, so in an anisotropic metal it mixes directions. It's left out where the anisotropy is extreme, or puts it above the mobility for every choice of axes. The ballistic conductance is per area of the named plane. x lies along a, y in the plane of a and b, and z at right angles to both.", "tests": "Our tests, as shares of a Hall tensor's largest component (or of 0.5e-10 m³/C, if that is more), for assumed scattering: in the main method, finer meshes and sheets moved about 4,000 metals' tensors at 0 K by a median 0.3%, about one in 100 by over 10%, and the worst by 56%. Our own sum over the triangles stands in for the orbits where the usual sheets failed, where ρλ differs over tenfold between directions, or where the tensors at 0 and 295 K lie very far apart. In PBEsol, VASP with BoltzTraP2 repeated 131 cells of up to 8 atoms within a median 2.5% for equal paths and 5% for equal times, though a tenth were over about 20% off, and the worst 73%. The finer settings moved the mean transverse magnetoresistance at 100 T nm by a median 0.3% of itself and up to 20%, where it's over 0.001%. HSE06's k-mesh is twice as coarse as the others', and neither it nor the phonons' meshes were tested.", "lab_check": "Our Hall coefficients missed their lab check, which was fixed beforehand for equal paths. In 15 nonmagnetic compounds at room temperature, two of them silicides and none an aluminide, the main method's differed from the measured ones by a median 59%, with one sign wrong, and 5 of 14 elements' signs were wrong too. For equal times the compounds' differed by 57%, with no sign wrong. With the phonons' own scattering they differed by 39%, with no sign wrong, in the 14 that gave a value. Most of the measurements are of films or were read off figures, and three doubtful ones were left out. Other studies of three of our worst misses, which we looked for only afterwards, differ from those used by up to tenfold and lie nearer to ours, so these figures may overstate our errors up to twofold.", "series": ["Crystals in F-43m with 1 Au, 1+1 Li and 1 X in the primitive cell: Hall coefficients"], "doubts": ["Some of these results are doubtful; see the notes after them."], "with_the_phonons'_scattering": {"method": "The linearised Boltzmann equation was solved at 295 K, at each functional's own 0 K lattice and without spin–orbit coupling, with harmonic phonons and their couplings from density-functional perturbation theory. It leaves out thermal expansion, anharmonicity, defects and all other scattering. The mean free path is ρλ over the resistivity, averaged over three axes.", "no_result": {"r²SCAN": "Its harmonic phonons have imaginary modes, of up to 2.7i meV, beside which the scattering has no converged value.", "PBEsol": "Its harmonic phonons have imaginary modes, of up to 2.5i meV, beside which the scattering has no converged value.", "RPBE": "Its harmonic phonons have imaginary modes, of up to 3.5i meV, beside which the scattering has no converged value."}}, "Hall_coefficient_at_295_K_for_assumed_scattering_1e-10_m3_C": {"r²SCAN": {"equal_mean_free_paths": 0.596, "equal_relaxation_times": 1.28}, "PBEsol": {"equal_mean_free_paths": 0.597, "equal_relaxation_times": 1.24}, "LAK": {"equal_mean_free_paths": 0.588, "equal_relaxation_times": 1.26}, "HSE06": {"equal_mean_free_paths": 0.614, "equal_relaxation_times": 1.27}, "r²SCAN with spin–orbit coupling": {"equal_mean_free_paths": 0.637, "equal_relaxation_times": 1.18}}, "its_mean_for_equal_paths": {"sign": "All 5 methods with a value have it positive, though they share that assumption.", "range_across_methods_1e-10_m3_C": 0.049, "as_percent_of_their_mean_size": 8.1}, "from_that_mean": {"r²SCAN": {"sign": "as of holes", "Hall_density_1e22_per_cm3": 10.5, "Hall_density_per_atom": 1.87, "Hall_mobility_for_each_nm_of_path_cm2_V_s": 0.56}, "PBEsol": {"sign": "as of holes", "Hall_density_1e22_per_cm3": 10.5, "Hall_density_per_atom": 1.87, "Hall_mobility_for_each_nm_of_path_cm2_V_s": 0.56}, "LAK": {"sign": "as of holes", "Hall_density_1e22_per_cm3": 10.6, "Hall_density_per_atom": 1.89, "Hall_mobility_for_each_nm_of_path_cm2_V_s": 0.551}, "HSE06": {"sign": "as of holes", "Hall_density_1e22_per_cm3": 10.2, "Hall_density_per_atom": 1.82, "Hall_mobility_for_each_nm_of_path_cm2_V_s": 0.585}, "r²SCAN with spin–orbit coupling": {"sign": "as of holes", "Hall_density_1e22_per_cm3": 9.79, "Hall_density_per_atom": 1.75, "Hall_mobility_for_each_nm_of_path_cm2_V_s": 0.587}}, "by_band_in_r²SCAN_for_equal_paths": {"about": "The bands near the Fermi level, upwards in energy, but for those with next to no part. Two that a screw axis sticks together on a face of the zone count as one.", "bands": [{"percent_of_the_conductivity": 10.5, "part_of_the_mean_Hall_coefficient_1e-10_m3_C": 0.501}, {"percent_of_the_conductivity": 44.2, "part_of_the_mean_Hall_coefficient_1e-10_m3_C": 0.548}, {"percent_of_the_conductivity": 45.3, "part_of_the_mean_Hall_coefficient_1e-10_m3_C": -0.453}]}, "magnetoresistance": {"about": "The rise of the resistivity in a field, in % and to no finer than 0.001, for equal paths. It depends only on the field times the path. A mean is over fields and currents along x, y and z. These values have no lab check.", "transverse_mean": {"r²SCAN": {"100 T nm": 0.29, "1000 T nm": 15.0}, "PBEsol": {"100 T nm": 0.28, "1000 T nm": 15.0}, "LAK": {"100 T nm": 0.28, "1000 T nm": 16.0}, "HSE06": {"100 T nm": 0.31, "1000 T nm": 16.0}, "r²SCAN with spin–orbit coupling": {"100 T nm": 0.24, "1000 T nm": 15.0}}, "longitudinal_mean": {"r²SCAN": {"100 T nm": 0.2, "1000 T nm": 9.8}, "PBEsol": {"100 T nm": 0.2, "1000 T nm": 9.8}, "LAK": {"100 T nm": 0.2, "1000 T nm": 9.9}, "HSE06": {"100 T nm": 0.21, "1000 T nm": 9.8}, "r²SCAN with spin–orbit coupling": {"100 T nm": 0.16, "1000 T nm": 9.6}}}, "Fermi_surface": {"r²SCAN": {"rho_lambda_1e-16_ohm_m2": 10.7, "mean_speed_1e5_m_s": 11.0, "ballistic_conductance_1e15_S_m2": {"(001)": 0.708, "(110)": 0.696, "(111)": 0.711}}, "PBEsol": {"rho_lambda_1e-16_ohm_m2": 10.7, "mean_speed_1e5_m_s": 10.5, "ballistic_conductance_1e15_S_m2": {"(001)": 0.708, "(110)": 0.697, "(111)": 0.711}}, "LAK": {"rho_lambda_1e-16_ohm_m2": 10.7, "mean_speed_1e5_m_s": 11.2, "ballistic_conductance_1e15_S_m2": {"(001)": 0.706, "(110)": 0.695, "(111)": 0.709}}, "HSE06": {"rho_lambda_1e-16_ohm_m2": 10.5, "mean_speed_1e5_m_s": 12.2, "ballistic_conductance_1e15_S_m2": {"(001)": 0.719, "(110)": 0.706, "(111)": 0.722}}, "r²SCAN with spin–orbit coupling": {"rho_lambda_1e-16_ohm_m2": 10.9, "mean_speed_1e5_m_s": 10.6, "ballistic_conductance_1e15_S_m2": {"(001)": 0.691, "(110)": 0.683, "(111)": 0.699}}}, "at_0_K": {"Hall_coefficient_1e-10_m3_C": {"r²SCAN": {"equal_mean_free_paths": 0.596, "equal_relaxation_times": 1.27}}, "largest_change_of_a_component_with_finer_meshes_and_sheets_in_r²SCAN": {"equal_mean_free_paths": {"1e-10_m3_C": 0.0, "percent_of_the_largest_component": 0.1}, "equal_relaxation_times": {"1e-10_m3_C": 0.001, "percent_of_the_largest_component": 0.0}}}, "copper_calculated_likewise": {"Hall_coefficient_at_295_K_1e-10_m3_C": {"with_the_phonons'_scattering": {"r²SCAN": -0.399, "PBEsol": -0.389, "RPBE": -0.477}, "equal_mean_free_paths": {"r²SCAN": -0.357, "PBEsol": -0.358, "LAK": -0.35, "HSE06": -0.375}, "equal_relaxation_times": {"r²SCAN": -0.452, "PBEsol": -0.453, "LAK": -0.444, "HSE06": -0.472}}, "transverse_magnetoresistance_at_100_T_nm_percent": {"r²SCAN": 0.027, "PBEsol": 0.027, "LAK": 0.027, "HSE06": 0.028}}, "structure_in_r²SCAN": {"conventional_cell": {"lengths_A": [6.5865, 6.5865, 6.5865], "angles_deg": [90.0, 90.0, 90.0]}, "primitive_vectors_A": [[0.0, 3.2933, 3.2933], [3.2933, 0.0, 3.2933], [3.2933, 3.2933, 0.0]], "fractional_sites": [["Li", 0.0, 0.0, 0.0], ["Li", 0.25, 0.25, 0.25], ["Au", 0.5, 0.5, 0.5], ["Tl", 0.75, 0.75, 0.75]]}, "notes_on_the_results": {"doubts": ["In HSE06 the program warned of a possible lower state, with a gap or unpaired spins, though true metals can get that warning too. None was searched for.", "Its lattice has imaginary harmonic phonons at 295 K in r²SCAN, PBEsol and RPBE, of up to 3.5i meV. Whether the real crystal keeps this structure wasn't calculated."]}, "run_times": ["r²SCAN relaxation of the crystal, with a search for lower electronic states, in our DFT code (4 atoms): 25 s on 32 vCPUs (Intel Xeon).", "r²SCAN Fermi sheets at 295 K, with their orbits in a magnetic field, in our DFT code (4 atoms): 47 s on 16 vCPUs (AMD EPYC).", "r²SCAN Fermi sheets at 0 K, with their orbits in a magnetic field, in our DFT code, 2 runs (4 atoms): 15 to 17 s each on 16 vCPUs (Intel Xeon).", "PBEsol Fermi sheets at 295 K, with their orbits in a magnetic field, in our DFT code (4 atoms): 25 s on 16 vCPUs (Intel Xeon).", "LAK Fermi sheets at 295 K, with their orbits in a magnetic field, in our DFT code (4 atoms): 47 s on 16 vCPUs (Intel Xeon).", "HSE06 Fermi sheets at 295 K, with their orbits in a magnetic field, in our DFT code (4 atoms): 44 s on 16 vCPUs (AMD EPYC).", "r²SCAN with spin–orbit coupling Fermi sheets at 295 K, with their orbits in a magnetic field, in our DFT code (4 atoms): 120 s on 16 vCPUs (Intel Xeon).", "r²SCAN phonons and their Hall coefficient, in our DFT code (4 atoms): 743 s on 32 vCPUs (AMD EPYC).", "PBEsol relaxation of the crystal, with a search for lower electronic states, in our DFT code (4 atoms): 19 s on 32 vCPUs (AMD EPYC).", "PBEsol phonons and their Hall coefficient, in our DFT code (4 atoms): 426 s on 32 vCPUs (Intel Xeon).", "RPBE relaxation of the crystal, with a search for lower electronic states, in our DFT code (4 atoms): 25 s on 32 vCPUs (Intel Xeon).", "RPBE phonons and their Hall coefficient, in our DFT code (4 atoms): 515 s on 32 vCPUs (AMD EPYC)."]}